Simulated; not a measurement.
{"fragment": "Si2H6", "formula": "Si2H6", "covered_by": "Si*, 12 in the cell, or 9.6 a nm²", "face": "tetragonal WSi₂(112)", "about": "Part of a network of reactions for the thermal atomic layer deposition of WSi2 on itself. The slab was cut from the crystal at rev-vdW-DF2's lattice (a = 3.226, c = 7.858 Å), and is 8.4 Å thick, with its lowest 57% of atoms held and Si outermost. In rev-vdW-DF2 it had the lowest surface energy of 19 endings of 9 low-index faces that aren't polar, each in its smallest cell, at chemical potentials midway between those of the film's equilibria with its two neighbouring solids. In rev-vdW-DF2's tests of this slab with Cl, CO and an adatom, a finer k-mesh than the energies' moved an energy of adsorption by up to 0.005 eV (0.3%), a wider cell (where the site was the same) by 0.04 eV (2.4%), and more held layers by 0.09 eV (5.5%), where the percentages are of those energies' mean size. Its outer atoms shift off their symmetric places, in patterns that lie within 0.02 eV a cell of one another. The film is taken to be this form of the crystal, though it may grow in another, or be amorphous.", "method": "Plane-wave PAW DFT in our DFT code. rev-vdW-DF2 made the structures and vibrations, from starts that learned potentials proposed, and r²SCAN+rVV10, optB88-vdW and RPBE are single points on those structures. optB88-vdW is close kin to rev-vdW-DF2, so their agreement shows little. RPBE has no dispersion, so it binds large fragments too weakly, to the slab and to each other. A star marks what is adsorbed. Energies are electronic, with no zero-point energy unless they say so. PET-MAD ran with D3 dispersion. The slab is W24Si60, with its lowest 48 atoms held, in a cell of 1.24 nm² by 27.5 Å, with a dipole correction. Its k-mesh is 2×2 shifted for structures and 3×3 for energies, which are extrapolated from a Gaussian smearing of 0.2 eV. Each energy had a search for lower electronic states. rev-vdW-DF2's also tested for a magnet, and the other methods have spin only where it found one. In a bond or a structure the slab's atoms are marked (s) and the layer's (l), and z is from the slab's highest atom under the layer alone. Atoms count as bonded within 1.22 times the sum of their covalent radii plus 0.1 Å, and hollows of different stacking aren't told apart. Wavenumbers are with the slab held still, so by the reduced mass the stretch of a bond to one of its atoms is too low, by up to about half where that atom is much the lighter. The layer is held still too, so the stretch of a heavy atom's bond to one of its light atoms can be several times too low. The layer serves as the surface. Its atoms stay near their places in the lowest arrangement found in which all touch the slab, and none of the slab's moves by over about 1.8 Å. Each energy is taken against that layer alone. Whatever the equation names is added to the whole layer. Whether such a layer would form, or last at a process's temperature, isn't tested here.", "the_layer_alone_in_rev-vdW-DF2": {"copies_by_their_bonds": {"Si to 1 Si": 4, "Si to 2 Si and 1 W": 3, "Si to 2 Si": 2, "Si to 3 Si and 1 W": 2, "Si to 1 Si and 1 W": 1}, "contacts_of_bonding_length_between_copies": {"Si–Si": 17}, "it_rebuilds_the_face": "It moves atoms of the slab by up to about 0.8 Å."}, "known_errors": ["Against 9 binding energies of H, O and small molecules on Ru, Rh and Ir, derived from measurements, the mean absolute error was 0.33 eV (29% of the mean size) in rev-vdW-DF2, 0.49 (43%) in r²SCAN+rVV10, 0.33 (29%) in optB88-vdW and 0.29 (25%) in RPBE. In rev-vdW-DF2, all of them were too strong. RPBE's error is mostly that of NH₃ and two alkanes, which it binds too weakly or not at all. In rev-vdW-DF2, 7 differences between them of over 0.2 eV (0.61 on average) were 25% off, and 100% had the right sign. So rev-vdW-DF2 missed our pass mark (0.2 eV and 25%, with differences under 50% off and 85% right in sign). Trends between faces are barely tested. No measured case had a halogen, a precursor or a large ligand, or was on Mo or a compound.", "That check is of clean faces. Among spectators only two values were checked, water's binding among O on Ru and CO's barrier to burning among O on Rh (with 0.44 of a layer, against the measured 0.5), and the mean absolute error was 0.18 eV (20% of the mean size) in rev-vdW-DF2, 0.33 (37%) in r²SCAN+rVV10, 0.18 (21%) in optB88-vdW and 0.27 (30%) in RPBE. These are too few for a pass.", "A lower arrangement may exist. A fragment that is no step's reactant has seldom had such a start.", "Of 161 random states and tops on covered faces, a search twice as long from another seed found one lower by over 0.1 eV for 29 (18%), by 1.12 eV at most, and only a higher one for 25. It found one for 1 of the 2 that had none.", "In 14 random cases with no spin in the narrower cells, VASP's r²SCAN+rVV10 gave the saddles' heights over their two ends within 0.008 eV of this program's on average (1.0% of their mean size), and 0.04 eV at worst."], "search": "The learned potential PET-MAD relaxed 40 starts, and then 16 changes to the lowest. The starts brought the free molecule down onto the layer, so a lower form may lie behind a barrier. Another learned potential relaxed the lowest again, with more starts. DFT relaxed 5 of the proposed structures.", "reaction": "Si2H6(g) → Si2H6*", "its_energy_eV": {"covered": {"rev-vdW-DF2": -0.67, "r²SCAN+rVV10": -0.73, "optB88-vdW": -0.71, "RPBE": 0.31, "range": "1.04 eV, 172% of their mean size (0.06 eV without RPBE)", "signs": "differ, but only by RPBE's"}, "clean": {"rev-vdW-DF2": -0.39, "r²SCAN+rVV10": -0.38, "optB88-vdW": -0.46, "RPBE": 0.2}}, "rise_from_the_clean_face_eV": {"rev-vdW-DF2": -0.28, "r²SCAN+rVV10": -0.34, "optB88-vdW": -0.24, "RPBE": 0.11, "range": "0.45 eV, 186% of their mean size (0.10 eV without RPBE)", "signs": "differ, but only by RPBE's"}, "in_rev-vdW-DF2": {"bonded": "no bond to the slab", "bonded_on_the_clean_face": "no bond to the slab", "bonds_to_the_slab_Å": "none, and the nearest contact is 2.82 Å", "own_bonds_Å": {"Si1–H2": 1.49, "Si1–H3": 1.5, "Si1–H4": 1.49, "Si1–Si5": 2.35, "Si5–H6": 1.5, "Si5–H7": 1.5, "Si5–H8": 1.5}, "bader_charge_e": -0.05, "bader_charges_e": {"Si1": 1.93, "H2": -0.65, "H3": -0.66, "H4": -0.64, "Si5": 1.91, "H6": -0.64, "H7": -0.65, "H8": -0.66}, "work_function_eV": {"the_layer_alone": 4.85, "with_it": 4.76}, "wavenumbers_cm-1": "44 54 62 74 86 138 193 369 385 419 591 596 777 862 883 888 899 902 2072 2088 2113 2141 2149 2155", "structure_Å": "Si1 0.00 0.00 3.34; H2 0.95 -1.07 3.77; H3 -0.61 -0.41 2.03; H4 -1.10 0.12 4.34; Si5 1.11 2.06 3.09; H6 2.07 2.28 4.21; H7 0.09 3.15 3.11; H8 1.86 2.13 1.79"}, "doubts": ["Some of these results are doubtful; see the notes after them."], "notes_on_the_results": {"doubts": ["Si2H6* moves distant atoms of the slab or the layer by up to 0.5 Å, so its energy may include a change of the face itself."]}, "run_times": ["a search for a fragment's layers with the learned potential PET-MAD (113 atoms): 3,032 s on 16 vCPUs (AMD EPYC).", "anneals by molecular dynamics, and relaxations with a learned potential, and not DFT (96 atoms): 96 s on one shared H100.", "relaxations with a learned potential, and not DFT, 2 runs (96 to 104 atoms): 2 to 19 s each on one shared H100.", "rev-vdW-DF2 relaxation of a slab in our DFT code, 10 runs (96 to 104 atoms): 55 to 528 s each on 16 vCPUs (AMD EPYC, Intel Xeon).", "rev-vdW-DF2 single point on a slab in our DFT code, with a search for lower electronic states, 4 runs (96 to 104 atoms): 27 to 336 s each on 16 vCPUs (AMD EPYC).", "a search for a fragment's poses with the learned potential PET-MAD (104 atoms): 329 s on 16 vCPUs (Intel Xeon).", "r²SCAN+rVV10 single point on a slab in our DFT code, with a search for lower electronic states, 2 runs (96 to 104 atoms): 176 to 269 s each on 16 vCPUs (AMD EPYC, Intel Xeon).", "optB88-vdW single point on a slab in our DFT code, with a search for lower electronic states, 2 runs (96 to 104 atoms): 36 to 40 s each on 16 vCPUs (AMD EPYC).", "RPBE single point on a slab in our DFT code, with a search for lower electronic states, 2 runs (96 to 104 atoms): 36 to 47 s each on 16 vCPUs (AMD EPYC).", "rev-vdW-DF2 force constants of an adsorbate by finite differences in our DFT code, 2 runs (104 atoms): 305 to 311 s each on 16 vCPUs (AMD EPYC)."]}